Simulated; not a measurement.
{"series": "Ions by the loss of SiH3 from Ge(SiH3)X, in the gas", "what_changes": "the ligand X", "about": "These values are gathered from the members' own records, and the series may have further members that aren't given here. A pair of members is compared in the methods that have both. The methods disagree on it if two put it in opposite orders, each by more than any stated margin, and it's otherwise too close to tell if one is within that margin. Signs are counted likewise. A percentage is null where the mean size is within the margin. Agreement between methods doesn't show that they're right.", "quantities": [{"quantity": "the threshold at 0 K of dissociative attachment, with the electron on what is lost, in eV", "methods_and_checks": ["A threshold is the least energy that an electron has to bring for the parts at rest, with no barrier or resonance calculated, and a negative one means that the step gives out energy. Single points in PySCF, in a triple-zeta basis with diffuse functions (quadruple zeta for CCSD(T)), on ωB97X-D3(BJ) structures, with a shared spin–orbit shift and, unless the value is vertical, zero-point energy. A member may never have been made. Each ion has the lowest form that any start reached. Other isomers weren't searched for, and may lie lower. Thresholds of attachment aren't checked against measurements."], "members": [{"member": "e⁻ + GeH(SiH3) → GeH + SiH3⁻ (X = H)", "ωB97M-V": 0.98, "PBE0-D3(BJ)": 1.09, "r²SCAN-D4": 1.04, "B2GP-PLYP-D3(BJ)": 1.17, "CCSD(T)": 1.03}, {"member": "e⁻ + GeMe(SiH3) → GeMe + SiH3⁻ (X = Me)", "ωB97M-V": 0.95, "PBE0-D3(BJ)": 1.05, "r²SCAN-D4": 0.99, "B2GP-PLYP-D3(BJ)": 1.15, "CCSD(T)": 1.02}, {"member": "e⁻ + Ge(SiH3)2 → Ge(SiH3) + SiH3⁻ (X = SiH3, silyl)", "ωB97M-V": 1.05, "PBE0-D3(BJ)": 1.16, "r²SCAN-D4": 1.1, "B2GP-PLYP-D3(BJ)": 1.25, "CCSD(T)": 1.1}], "agreement": {"margin": 0.05, "all methods": {"on_each_member's_sign": {"agree": 3, "disagree": 0}, "on_each_pair's_order": {"agree": 2, "disagree": 0, "too_close_to_tell": 1}}, "PBE0-D3(BJ) against ωB97M-V": {"on_each_member's_sign": {"agree": 3, "disagree": 0}, "on_each_pair's_order": {"agree": 2, "disagree": 0, "too_close_to_tell": 1}, "mean_difference": 0.107, "mean_absolute_difference_as_percent_of_the_mean_size": 10.7, "mean_absolute_difference_in_changes_between_members_as_percent_of_their_mean_size": 10.0}, "r²SCAN-D4 against ωB97M-V": {"on_each_member's_sign": {"agree": 3, "disagree": 0}, "on_each_pair's_order": {"agree": 2, "disagree": 0, "too_close_to_tell": 1}, "mean_difference": 0.05, "mean_absolute_difference_as_percent_of_the_mean_size": 5.0, "mean_absolute_difference_in_changes_between_members_as_percent_of_their_mean_size": 20.0}, "B2GP-PLYP-D3(BJ) against ωB97M-V": {"on_each_member's_sign": {"agree": 3, "disagree": 0}, "on_each_pair's_order": {"agree": 2, "disagree": 0, "too_close_to_tell": 1}, "mean_difference": 0.197, "mean_absolute_difference_as_percent_of_the_mean_size": 19.8, "mean_absolute_difference_in_changes_between_members_as_percent_of_their_mean_size": 10.0}, "CCSD(T) against ωB97M-V": {"on_each_member's_sign": {"agree": 3, "disagree": 0}, "on_each_pair's_order": {"agree": 2, "disagree": 0, "too_close_to_tell": 1}, "mean_difference": 0.0567, "mean_absolute_difference_as_percent_of_the_mean_size": 5.7, "mean_absolute_difference_in_changes_between_members_as_percent_of_their_mean_size": 20.0}}}, {"quantity": "the threshold at 0 K of dissociative ionisation, in eV", "methods_and_checks": ["A threshold is the least energy that an electron has to bring for the parts at rest, with no barrier or resonance calculated, and a negative one means that the step gives out energy. Single points in PySCF, in a triple-zeta basis with diffuse functions (quadruple zeta for CCSD(T)), on ωB97X-D3(BJ) structures, with a shared spin–orbit shift and, unless the value is vertical, zero-point energy. A member may never have been made. Each ion has the lowest form that any start reached. Other isomers weren't searched for, and may lie lower. The check that follows covers only the members that are marked as within it. On 16 measured thresholds of dissociative ionisation (of halomethanes, three hydrides and three carbonyls), ωB97M-V is off by a mean of 0.25 eV (2.1%), which passes the limit of 3% that was set beforehand, as do its trends."], "members": [{"member": "e⁻ + GeH(SiH3) → GeH⁺ + SiH3 + 2 e⁻ (X = H)", "ωB97M-V": 10.11, "PBE0-D3(BJ)": 10.25, "r²SCAN-D4": 10.31, "B2GP-PLYP-D3(BJ)": 10.15, "CCSD(T)": 10.18}, {"member": "e⁻ + GeMe(SiH3) → GeMe⁺ + SiH3 + 2 e⁻ (X = Me)", "ωB97M-V": 9.3, "PBE0-D3(BJ)": 9.38, "r²SCAN-D4": 9.39, "B2GP-PLYP-D3(BJ)": 9.35, "CCSD(T)": 9.4}, {"member": "e⁻ + Ge(SiH3)2 → Ge(SiH3)⁺ + SiH3 + 2 e⁻ (X = SiH3, silyl)", "ωB97M-V": 9.94, "PBE0-D3(BJ)": 10.03, "r²SCAN-D4": 10.07, "B2GP-PLYP-D3(BJ)": 9.97, "CCSD(T)": 10.0}], "agreement": {"margin": 0.05, "all methods": {"on_each_member's_sign": {"agree": 3, "disagree": 0}, "on_each_pair's_order": {"agree": 3, "disagree": 0}}, "PBE0-D3(BJ) against ωB97M-V": {"on_each_member's_sign": {"agree": 3, "disagree": 0}, "on_each_pair's_order": {"agree": 3, "disagree": 0}, "mean_difference": 0.103, "mean_absolute_difference_as_percent_of_the_mean_size": 1.1, "mean_absolute_difference_in_changes_between_members_as_percent_of_their_mean_size": 7.4}, "r²SCAN-D4 against ωB97M-V": {"on_each_member's_sign": {"agree": 3, "disagree": 0}, "on_each_pair's_order": {"agree": 3, "disagree": 0}, "mean_difference": 0.14, "mean_absolute_difference_as_percent_of_the_mean_size": 1.4, "mean_absolute_difference_in_changes_between_members_as_percent_of_their_mean_size": 13.6}, "B2GP-PLYP-D3(BJ) against ωB97M-V": {"on_each_member's_sign": {"agree": 3, "disagree": 0}, "on_each_pair's_order": {"agree": 3, "disagree": 0}, "mean_difference": 0.04, "mean_absolute_difference_as_percent_of_the_mean_size": 0.4, "mean_absolute_difference_in_changes_between_members_as_percent_of_their_mean_size": 2.5}, "CCSD(T) against ωB97M-V": {"on_each_member's_sign": {"agree": 3, "disagree": 0}, "on_each_pair's_order": {"agree": 3, "disagree": 0}, "mean_difference": 0.0767, "mean_absolute_difference_as_percent_of_the_mean_size": 0.8, "mean_absolute_difference_in_changes_between_members_as_percent_of_their_mean_size": 4.9}}}, {"quantity": "the threshold at 0 K of dissociative attachment, with the electron on what remains, in eV", "methods_and_checks": ["A threshold is the least energy that an electron has to bring for the parts at rest, with no barrier or resonance calculated, and a negative one means that the step gives out energy. Single points in PySCF, in a triple-zeta basis with diffuse functions (quadruple zeta for CCSD(T)), on ωB97X-D3(BJ) structures, with a shared spin–orbit shift and, unless the value is vertical, zero-point energy. A member may never have been made. Each ion has the lowest form that any start reached. Other isomers weren't searched for, and may lie lower. Thresholds of attachment aren't checked against measurements."], "members": [{"member": "e⁻ + GeH(SiH3) → GeH⁻ + SiH3 (X = H)", "ωB97M-V": 1.37, "PBE0-D3(BJ)": 1.19, "r²SCAN-D4": 0.96, "B2GP-PLYP-D3(BJ)": 1.34, "CCSD(T)": 1.25}, {"member": "e⁻ + GeMe(SiH3) → GeMe⁻ + SiH3 (X = Me)", "ωB97M-V": 1.69, "PBE0-D3(BJ)": 1.52, "r²SCAN-D4": 1.3, "B2GP-PLYP-D3(BJ)": 1.65, "CCSD(T)": 1.57}, {"member": "e⁻ + Ge(SiH3)2 → Ge(SiH3)⁻ + SiH3 (X = SiH3, silyl)", "ωB97M-V": 0.93, "PBE0-D3(BJ)": 0.78, "r²SCAN-D4": 0.55, "B2GP-PLYP-D3(BJ)": 0.92, "CCSD(T)": 0.82}], "agreement": {"margin": 0.05, "all methods": {"on_each_member's_sign": {"agree": 3, "disagree": 0}, "on_each_pair's_order": {"agree": 3, "disagree": 0}}, "PBE0-D3(BJ) against ωB97M-V": {"on_each_member's_sign": {"agree": 3, "disagree": 0}, "on_each_pair's_order": {"agree": 3, "disagree": 0}, "mean_difference": -0.167, "mean_absolute_difference_as_percent_of_the_mean_size": 12.5, "mean_absolute_difference_in_changes_between_members_as_percent_of_their_mean_size": 3.9}, "r²SCAN-D4 against ωB97M-V": {"on_each_member's_sign": {"agree": 3, "disagree": 0}, "on_each_pair's_order": {"agree": 3, "disagree": 0}, "mean_difference": -0.393, "mean_absolute_difference_as_percent_of_the_mean_size": 29.6, "mean_absolute_difference_in_changes_between_members_as_percent_of_their_mean_size": 3.9}, "B2GP-PLYP-D3(BJ) against ωB97M-V": {"on_each_member's_sign": {"agree": 3, "disagree": 0}, "on_each_pair's_order": {"agree": 3, "disagree": 0}, "mean_difference": -0.0267, "mean_absolute_difference_as_percent_of_the_mean_size": 2.0, "mean_absolute_difference_in_changes_between_members_as_percent_of_their_mean_size": 3.9}, "CCSD(T) against ωB97M-V": {"on_each_member's_sign": {"agree": 3, "disagree": 0}, "on_each_pair's_order": {"agree": 3, "disagree": 0}, "mean_difference": -0.117, "mean_absolute_difference_as_percent_of_the_mean_size": 8.8, "mean_absolute_difference_in_changes_between_members_as_percent_of_their_mean_size": 1.3}}}]}